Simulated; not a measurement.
{"subject": "Diffusion of P along the coincidence interface of Cu(111) with Ti-terminated TiN(111)", "series": ["Solutes and the host's own atoms diffusing along the coincidence interface of Cu(111) with Ti-terminated TiN(111), in which the moving element changes", "Diffusion of P along interfaces of Cu (fcc), in which the liner or cap changes"], "method": "Plane-wave PAW r²SCAN, at a cutoff of 510 eV, with no spin–orbit coupling, zero-point energy, tunnelling or entropy. The periodic cell has 147 sites and one defect, 8.8 Å from its images. Its size is fixed, as are the atoms at its second interface, 14.7 Å away through the Cu and 9.6 Å on the other side. The perfect crystal's cell has 108 sites, and meshes that are about as dense. A learned potential proposed the defect's forms and the hops between them, some of several atoms at once, from 4.5 Å into the Cu, where heights are negative, to 1.0 Å beyond the interface. The guest wasn't tried on the sites of the TiN or inside that, where it may lie lower. An optimiser of ours then relaxed on r²SCAN's forces the forms that might be lowest, and the forms and saddles of the lowest routes, aiming at 0.03 eV/Å, on 6 k-points and with a Gaussian smearing of 0.25 eV. Those runs had no spin. Hops in which atoms pass from site to site in a ring round the cell were left out. Each relaxed hop was traced from end to end, in steps that move no atom by more than about 1 Å, so a short one may have no points but its ends and its top. No frequencies were calculated. Each energy is a single point on 35 k-points, with a search for lower electronic states, extrapolated from a smearing of 0.15 eV. There the program solves a few k-points and interpolates to the rest, and the search's trials take a coarser mesh. The other methods are such single points on r²SCAN's deciding structures, on 35 k-points, scaled to their own volume of Cu: PBEsol (480 eV, lengths × 0.9964) and RPBE (480 eV, lengths × 1.0269). Lengths, charges and moments are r²SCAN's. A route is a chain of hops that carries P on without end, at least partly along the named direction, and its migration barrier is its highest point over that defect's lowest form. A guest and its vacancy or extra atom travel together, within about half the cell's width, so routes on which they part are left out. Each activation energy counts from the lowest state in its own cell, so where the interface binds the mover it can have a higher one than the crystal and still carry more. An activation energy adds the cost of forming that defect from the lowest state of P in the same cell, with the host's atoms taken from or given to the perfect crystal.", "known_errors": "In random cases without a gap, a second search, twice as hard and on another potential, changed the easiest direction's value by 0.03 eV on average (2% of the mean value), and by over 0.1 eV in 4 of 32, and the other direction's by 0.02 eV on average (1% of the mean value), and by over 0.1 eV in 3 of 32. In tests, mostly of metals' grain boundaries, a new search in a cell of about twice the area changed the easiest direction's value by 0.15 eV on average (8% of the mean value), and by over 0.1 eV in 7 of 12, and the other direction's by 0.13 eV on average (6% of the mean value), and by over 0.1 eV in 3 of 11. One ordered boundary or interface at 0 K isn't a real one, which is more disordered and has many routes.", "lab_check": "This sort missed its lab check, of activation energies along wires' interfaces. Differences between liners or caps were off by 0.39 eV, or 128% of their measured size. Real liners and caps are often amorphous, and ours are crystals.", "clean_interface": {"method": "r²SCAN", "surface_cells_of_wire_and_partner": [4, 3], "angle_between_their_shortest_lattice_vectors_deg": 30.0, "wire_strain_percent": 0, "partner_principal_strains_percent": [-2.4, -2.4], "wire_thickness_A": 14.7, "partner_thickness_A": 9.6, "wire_atoms_in_a_full_layer": 12, "wire_atoms_added_at_the_interface": 0, "wires_outer_layers": [{"atoms": 12, "spacing_from_the_partners_first_layer_A": 2.27}], "pairs_across_the_interface": {"Cu-N": {"shortest_A": 3.52}, "Cu-Ti": {"shortest_A": 2.5, "within_3.5_A": {"pairs_per_nm2": 54.2, "mean_A": 2.87}}}, "work_of_separation_J_m2": 3.65, "work_of_parting_one_layer_within_the_wire_J_m2": 3.0, "found_by": "learned potentials' searches over translations and the number of the wire's atoms, with the lowest forms relaxed in r²SCAN. The orientation and termination were chosen, and the interface was kept sharp."}, "doubts": ["Some of these results are doubtful; see the notes after them."], "in_the_perfect_crystal": [{"defect": "P on a site", "searched": {"PET-MAD": {"starts": 5, "forms": 1}, "r²SCAN": {"forms": 1}}, "forms": [{"form": "A", "P": {"neighbours_A": {"Cu": [2.53, 2.53, 2.53, 2.53, 2.53, 2.53, 2.53, 2.53, 2.53, 2.53, 2.53, 2.53]}, "next_atom_beyond_those_A": 3.6, "Voronoi_volume_A3": 11.4, "from_the_nearest_Cu_site_A": 0.0, "Bader_charge_e": -0.57}, "over_the_lowest_form_eV": {"r²SCAN": 0.0}}], "lowest_form_over_the_lowest_state_of_P_here_eV": {"r²SCAN": 0.0, "PBEsol": 0.0, "RPBE": 0.0}}, {"defect": "P in place of Cu, with one Cu vacancy", "searched": {"PET-MAD": {"starts": 20, "forms": 5, "paths": 9}, "r²SCAN": {"forms": 1, "paths": 2}}, "forms": [{"form": "A", "P": {"neighbours_A": {"Cu": [2.48, 2.48, 2.48, 2.48, 2.5, 2.53, 2.53, 2.53, 2.53, 2.53, 2.54]}, "next_atom_beyond_those_A": 3.59, "Voronoi_volume_A3": 12.0, "from_the_nearest_Cu_site_A": 0.01, "Bader_charge_e": -0.57}, "emptiest_Cu_site_before_it_was_emptied": {"neighbours_A": {"Cu": [2.53, 2.53, 2.53, 2.53, 2.53, 2.53, 2.53, 2.53, 2.53, 2.53, 2.53, 2.53]}, "next_atom_beyond_those_A": 3.58, "Voronoi_volume_A3": 11.4}, "nearest_atom_to_that_site_now_A": 2.47, "P_to_that_A": 2.52, "over_the_lowest_form_eV": {"r²SCAN": 0.0}}], "lowest_form_over_the_lowest_state_of_P_here_eV": {"r²SCAN": 0.88, "PBEsol": 1.01, "RPBE": 0.78}, "main_hops": [{"hop": 1, "between_forms": ["A", "A"], "atoms_that_move_A": [["P", 2.52]], "P_at_the_top": {"neighbours_A": {"Cu": [2.25, 2.25, 2.26, 2.26]}, "next_atom_beyond_those_A": 2.73, "Voronoi_volume_A3": 14.1, "Bader_charge_e": -0.41}, "top_over_its_two_ends_eV": {"r²SCAN": [0.6, 0.6]}, "top_over_the_lowest_form_eV": {"r²SCAN": 0.6}}, {"hop": 2, "between_forms": ["A", "A"], "atoms_that_move_A": [["Cu", 2.42]], "Cu_at_the_top": {"neighbours_A": {"P": [2.25], "Cu": [2.34, 2.36, 2.37, 2.68, 2.68, 2.79, 2.79]}, "next_atom_beyond_those_A": 3.22, "Voronoi_volume_A3": 14.4, "Bader_charge_e": 0.15}, "top_over_its_two_ends_eV": {"r²SCAN": [0.62, 0.62]}, "top_over_the_lowest_form_eV": {"r²SCAN": 0.62}}], "lowest_route_in_any_direction": {"hops_in_a_repeat": 4, "repeat_A": 2.53, "highest_hop": 2, "migration_barrier_eV": {"r²SCAN": 0.62, "PBEsol": 0.63, "RPBE": 0.51}}}, {"defect": "P as an interstitial, or on a site beside an interstitial Cu atom", "searched": {"PET-MAD": {"starts": 59, "forms": 5, "paths": 168}, "r²SCAN": {"forms": 1, "paths": 2, "further_tops_looked_at": 1}}, "forms": [{"form": "A", "P": {"neighbours_A": {"Cu": [2.06, 2.15, 2.15, 2.15, 2.16, 2.39]}, "next_atom_beyond_those_A": 2.72, "Voronoi_volume_A3": 9.7, "from_the_nearest_Cu_site_A": 1.21, "Bader_charge_e": -0.43}, "host_atoms_well_off_their_sites": 1, "over_the_lowest_form_eV": {"r²SCAN": 0.0}}], "lowest_form_over_the_lowest_state_of_P_here_eV": {"r²SCAN": 2.29, "PBEsol": 2.42, "RPBE": 1.87}, "main_hops": [{"hop": 1, "between_forms": ["A", "A"], "atoms_that_move_A": [["P", 1.71], ["Cu", 1.21]], "P_at_the_top": {"neighbours_A": {"Cu": [2.02, 2.02, 2.27, 2.28, 2.28, 2.28]}, "next_atom_beyond_those_A": 2.79, "Voronoi_volume_A3": 9.8, "Bader_charge_e": -0.4}, "top_over_its_two_ends_eV": {"r²SCAN": [0.63, 0.63]}, "top_over_the_lowest_form_eV": {"r²SCAN": 0.63}}], "lowest_route_in_any_direction": {"hops_in_a_repeat": 2, "repeat_A": 2.53, "highest_hop": 1, "migration_barrier_eV": {"r²SCAN": 0.63, "PBEsol": 0.64, "RPBE": 0.55}}}], "at_the_interface": [{"defect": "P on a site", "searched": {"PET-MAD": {"starts": 20, "forms": 4}, "r²SCAN": {"forms": 2}}, "forms": [{"form": "A", "P": {"height_A": -0.9, "neighbours_A": {"Cu": [2.32, 2.33, 2.33, 2.71, 2.71, 2.72, 2.74, 2.75, 2.75], "Ti": [2.61, 2.61, 2.61]}, "next_atom_beyond_those_A": 3.61, "Voronoi_volume_A3": 12.0, "from_the_nearest_Cu_site_A": 0.17, "Bader_charge_e": -1.02}, "over_the_lowest_form_eV": {"r²SCAN": 0.0}}], "lowest_form_over_the_lowest_state_of_P_here_eV": {"r²SCAN": 0.0, "PBEsol": 0.0, "RPBE": 0.0}}, {"defect": "P in place of Cu, with one Cu vacancy", "searched": {"PET-MAD": {"starts": 96, "forms": 75, "paths": 324}, "r²SCAN": {"forms": 9, "paths": 8, "further_tops_looked_at": 36}}, "forms": [{"form": "A", "P": {"height_A": -0.98, "neighbours_A": {"Cu": [2.34, 2.35, 2.35, 2.48, 2.48, 2.49], "Ti": [2.62, 2.62, 2.62]}, "next_atom_beyond_those_A": 3.62, "Voronoi_volume_A3": 12.4, "from_the_nearest_Cu_site_A": 0.09, "Bader_charge_e": -1.04}, "emptiest_Cu_site_before_it_was_emptied": {"height_A": -1.06, "neighbours_A": {"Cu": [2.4, 2.4, 2.4, 2.6, 2.6, 2.6, 2.66, 2.66, 2.66], "Ti": [2.75, 2.75, 2.75]}, "next_atom_beyond_those_A": 3.63, "Voronoi_volume_A3": 12.3}, "nearest_atom_to_that_site_now_A": 1.47, "P_to_that_A": 5.05, "host_atoms_well_off_their_sites": 3, "over_the_lowest_form_eV": {"r²SCAN": 0.0}}, {"form": "B", "P": {"height_A": -0.84, "neighbours_A": {"Cu": [2.33, 2.38, 2.41, 2.42, 2.74, 2.91], "Ti": [2.43, 2.54]}, "next_atom_beyond_those_A": 3.03, "Voronoi_volume_A3": 13.4, "from_the_nearest_Cu_site_A": 0.79, "Bader_charge_e": -1.01}, "emptiest_Cu_site_before_it_was_emptied": {"height_A": -1.16, "neighbours_A": {"Cu": [2.4, 2.49, 2.53, 2.53, 2.54, 2.54, 2.54, 2.59, 2.66], "Ti": [2.5]}, "next_atom_beyond_those_A": 3.12, "Voronoi_volume_A3": 12.5}, "nearest_atom_to_that_site_now_A": 1.82, "P_to_that_A": 2.13, "over_the_lowest_form_eV": {"r²SCAN": 0.25}}, {"form": "C", "P": {"height_A": -0.89, "neighbours_A": {"Cu": [2.29, 2.42, 2.46, 2.55, 2.58, 2.79], "Ti": [2.46, 2.58]}, "next_atom_beyond_those_A": 3.02, "Voronoi_volume_A3": 13.7, "from_the_nearest_Cu_site_A": 0.82, "Bader_charge_e": -0.99}, "emptiest_Cu_site_before_it_was_emptied": {"height_A": -1.16, "neighbours_A": {"Cu": [2.4, 2.49, 2.53, 2.53, 2.54, 2.54, 2.54, 2.59, 2.66], "Ti": [2.5]}, "next_atom_beyond_those_A": 3.12, "Voronoi_volume_A3": 12.5}, "nearest_atom_to_that_site_now_A": 1.86, "P_to_that_A": 2.05, "over_the_lowest_form_eV": {"r²SCAN": 0.28}}, {"form": "D", "P": {"height_A": -1.0, "neighbours_A": {"Cu": [2.27, 2.35, 2.36, 2.4, 2.73, 2.75, 2.77, 2.96], "Ti": [2.54, 2.7, 2.75]}, "next_atom_beyond_those_A": 3.29, "Voronoi_volume_A3": 12.5, "from_the_nearest_Cu_site_A": 0.49, "Bader_charge_e": -0.94}, "emptiest_Cu_site_before_it_was_emptied": {"height_A": -1.16, "neighbours_A": {"Cu": [2.4, 2.49, 2.53, 2.53, 2.54, 2.54, 2.54, 2.59, 2.66], "Ti": [2.5]}, "next_atom_beyond_those_A": 3.12, "Voronoi_volume_A3": 12.5}, "nearest_atom_to_that_site_now_A": 2.02, "P_to_that_A": 2.5, "over_the_lowest_form_eV": {"r²SCAN": 0.37}}, {"form": "E", "P": {"height_A": -0.92, "neighbours_A": {"Cu": [2.27, 2.38, 2.4, 2.46, 2.48, 2.72, 2.85, 2.87, 2.95], "Ti": [2.53, 2.65, 2.72]}, "next_atom_beyond_those_A": 3.25, "Voronoi_volume_A3": 12.0, "from_the_nearest_Cu_site_A": 0.58, "Bader_charge_e": -0.93}, "emptiest_Cu_site_before_it_was_emptied": {"height_A": -1.16, "neighbours_A": {"Cu": [2.4, 2.49, 2.53, 2.53, 2.54, 2.54, 2.54, 2.59, 2.66], "Ti": [2.5]}, "next_atom_beyond_those_A": 3.12, "Voronoi_volume_A3": 12.5}, "nearest_atom_to_that_site_now_A": 1.99, "P_to_that_A": 3.69, "over_the_lowest_form_eV": {"r²SCAN": 0.65}}], "main_hops": [{"hop": 1, "between_forms": ["E", "B"], "atoms_that_move_A": [["P", 2.03], ["Cu", 1.47], ["Cu", 1.11], ["Cu", 1.0], ["Cu", 0.97], ["Cu", 0.9], ["Cu", 0.88]], "P_at_the_top": {"height_A": -0.96, "neighbours_A": {"Cu": [2.3, 2.42, 2.47, 2.58, 2.59, 2.65, 2.7, 2.94, 2.95], "Ti": [2.47, 2.66, 3.0]}, "next_atom_beyond_those_A": 3.31, "Voronoi_volume_A3": 12.6, "Bader_charge_e": -0.92}, "top_over_its_two_ends_eV": {"r²SCAN": [0.03, 0.42]}, "top_over_the_lowest_form_eV": {"r²SCAN": 0.68}}, {"hop": 2, "between_forms": ["E", "B"], "atoms_that_move_A": [["Cu", 2.4], ["Cu", 2.34]], "Cu_at_the_top": {"height_A": -1.06, "neighbours_A": {"P": [2.29], "Cu": [2.36, 2.43, 2.55, 2.58, 2.71, 2.8], "Ti": [2.51, 2.86]}, "next_atom_beyond_those_A": 3.06, "Voronoi_volume_A3": 12.9, "Bader_charge_e": -0.27}, "top_over_its_two_ends_eV": {"r²SCAN": [0.09, 0.48]}, "top_over_the_lowest_form_eV": {"r²SCAN": 0.73}}, {"hop": 3, "between_forms": ["C", "D"], "atoms_that_move_A": [["Cu", 2.47], ["P", 0.95]], "P_at_the_top": {"height_A": -0.97, "neighbours_A": {"Cu": [2.26, 2.29, 2.34, 2.51, 2.55, 2.55, 2.8], "Ti": [2.51, 2.67, 2.84]}, "next_atom_beyond_those_A": 2.99, "Voronoi_volume_A3": 11.9, "Bader_charge_e": -0.94}, "top_over_its_two_ends_eV": {"r²SCAN": [0.5, 0.4]}, "top_over_the_lowest_form_eV": {"r²SCAN": 0.78}}], "lowest_route_along_[-101]": {"hops_in_a_repeat": 8, "repeat_A": {"[-101]": 2.53, "[1-21]": 4.38}, "highest_hop": 3, "migration_barrier_eV": {"r²SCAN": 0.78, "PBEsol": 0.74, "RPBE": 0.63}}, "lowest_route_along_[1-21]": {"hops_in_a_repeat": 8, "repeat_A": {"[-101]": 2.53, "[1-21]": 4.38}, "highest_hop": 3, "migration_barrier_eV": {"r²SCAN": 0.78, "PBEsol": 0.74, "RPBE": 0.63}}}, {"defect": "P as an interstitial, or on a site beside an interstitial Cu atom", "searched": {"PET-MAD": {"starts": 113, "forms": 23, "paths": 148}, "r²SCAN": {"forms": 1, "further_tops_looked_at": 10}}, "forms": [{"form": "A", "P": {"height_A": -3.92, "neighbours_A": {"Cu": [2.08, 2.16, 2.16, 2.18, 2.19]}, "next_atom_beyond_those_A": 2.48, "Voronoi_volume_A3": 9.7, "from_the_nearest_Cu_site_A": 1.16}, "host_atoms_well_off_their_sites": 1, "over_the_lowest_form_eV": {"r²SCAN": 0.0}}], "main_hops": [], "lowest_route_along_[-101]": "None was finished.", "lowest_route_along_[1-21]": "None was finished."}], "result": {"in the perfect crystal": {"carried_in_r²SCAN_by": "P in place of Cu, with one Cu vacancy", "activation_energy_eV": {"r²SCAN": 1.5, "PBEsol": 1.64, "RPBE": 1.29}}, "along [-101]": {"carried_in_r²SCAN_by": "P in place of Cu, with one Cu vacancy", "activation_energy_eV": {"r²SCAN": 1.25, "PBEsol": 1.38, "RPBE": 1.15}}, "along [1-21]": {"carried_in_r²SCAN_by": "P in place of Cu, with one Cu vacancy", "activation_energy_eV": {"r²SCAN": 1.25, "PBEsol": 1.38, "RPBE": 1.15}}, "segregation_energy_eV_negative_if_bound": {"r²SCAN": -0.92, "PBEsol": -0.88, "RPBE": -0.85}, "easiest_top_over_the_lowest_state_in_the_perfect_crystal_eV": {"r²SCAN": 0.32, "PBEsol": 0.5, "RPBE": 0.3}, "easiest_direction_less_the_perfect_crystal_eV": {"r²SCAN": -0.26, "PBEsol": -0.26, "RPBE": -0.15}, "agreement": "The methods agree on the sign. In r²SCAN, PBEsol and RPBE the activation energy is lower along the interface. They span 0.11 eV, or 42% of the largest.", "with_the_segregation_energy_counted": {"about": "That difference plus the segregation energy is the change in the activation energy of the flux of P, while it's dilute and in equilibrium with the perfect crystal. A strongly bound one soon fills its sites, and then gains less.", "easiest_direction_less_the_perfect_crystal_eV": {"r²SCAN": -1.18, "PBEsol": -1.13, "RPBE": -0.99}, "agreement": "The methods agree on the sign. In r²SCAN, PBEsol and RPBE that flux has a lower activation energy along the interface. They span 0.19 eV, or 16% of the largest."}, "log10_rates": {"about": "The common logarithm of (kT/h) exp(−E/kT), per second, with that activation energy as E. The prefactor is assumed, and entropies and correlation are left out, so it may be off by a few powers of ten.", "at_100_C": {"easiest direction": {"r²SCAN": -4.0, "PBEsol": -5.7, "RPBE": -2.6, "spread": 3.1}, "perfect crystal": {"r²SCAN": -7.4, "PBEsol": -9.3, "RPBE": -4.5, "spread": 4.8}}, "at_400_C": {"easiest direction": {"r²SCAN": 3.8, "PBEsol": 2.8, "RPBE": 4.5, "spread": 1.7}, "perfect crystal": {"r²SCAN": 1.9, "PBEsol": 0.9, "RPBE": 3.5, "spread": 2.6}}}}, "structures": {"of": "P in place of Cu, with one Cu vacancy, at the interface, relaxed in r²SCAN", "cell_A": [[7.5849, 4.3791, 0.0], [-7.5849, 4.3791, 0.0], [0.0, 0.0, 24.2582]], "interface_at_z_A": 12.13, "symbols": "N N N Ti Ti Ti N N N Ti Ti Ti N N N Ti Ti Ti Cu Cu Cu Cu Cu Cu Cu Cu Cu Cu Cu Cu Ti Ti Ti N N N Ti Ti Ti N N N Ti Ti Ti Ti Ti Ti N N N Ti Ti Ti N N N Ti Ti Ti Ti Ti Ti N N N Ti Ti Ti N N N Ti Ti Ti Cu Cu Cu Cu Cu Cu Cu Cu Cu Cu Cu Cu Cu Cu Cu Cu Cu Cu Cu Cu Cu Cu Cu Cu Cu Cu Cu Cu Cu Cu Cu Cu Cu Cu Cu Cu Cu Cu Cu Cu Cu Cu Cu Cu Cu Cu Cu Cu Cu Cu Cu Cu Cu Cu Cu Cu Cu Cu Cu Cu Cu Cu Cu Cu Cu Cu Cu Cu Cu Cu P", "lowest_form_A": [[-1.7, 2.94, 19.38], [0.83, 1.48, 19.42], [3.36, 0.02, 19.42], [2.54, 1.51, 20.56], [-2.52, 4.37, 20.56], [-0.04, 2.94, 20.56], [-4.22, 7.32, 19.38], [-1.7, 5.86, 19.42], [0.83, 4.4, 19.42], [0.01, 5.89, 20.56], [-5.05, 8.75, 20.56], [-2.57, 7.32, 20.56], [0.83, 7.32, 19.38], [3.36, 5.86, 19.42], [5.89, 4.4, 19.42], [5.06, 5.89, 20.56], [0.01, 8.75, 20.56], [2.49, 7.32, 20.56], [0.97, 2.94, 22.84], [2.03, 0.63, 22.84], [4.56, 0.86, 22.84], [-1.7, 2.94, 22.77], [-1.56, 7.32, 22.84], [-0.5, 5.01, 22.84], [2.03, 5.24, 22.84], [-4.22, 7.32, 22.77], [3.5, 7.32, 22.84], [4.56, 5.01, 22.84], [7.08, 5.24, 22.84], [0.83, 7.32, 22.77], [2.53, 1.49, 13.28], [-2.57, 4.37, 13.15], [-0.01, 2.98, 13.15], [-0.84, 1.49, 14.38], [1.68, 0.02, 14.43], [1.67, 2.94, 14.42], [3.37, 0.02, 15.63], [-1.69, 2.94, 15.6], [0.83, 1.49, 15.63], [-0.01, 0.02, 16.91], [-0.02, 2.94, 16.9], [2.52, 1.48, 16.91], [1.67, 2.94, 18.18], [-0.85, 1.48, 18.18], [1.68, 0.02, 18.18], [0.0, 5.89, 13.28], [-5.06, 8.77, 13.28], [-2.54, 7.32, 13.28], [-3.38, 5.85, 14.42], [-0.87, 4.4, 14.38], [-0.86, 7.32, 14.43], [0.83, 4.39, 15.63], [-4.22, 7.32, 15.65], [-1.7, 5.85, 15.63], [-2.53, 4.39, 16.9], [-2.54, 7.32, 16.91], [-0.01, 5.86, 16.91], [-0.86, 7.32, 18.18], [-3.38, 5.85, 18.18], [-0.85, 4.4, 18.18], [5.09, 5.84, 13.15], [0.02, 8.75, 13.28], [2.49, 7.31, 13.28], [1.68, 5.85, 14.43], [4.21, 4.4, 14.42], [4.21, 7.3, 14.38], [5.89, 4.4, 15.63], [0.84, 7.32, 15.66], [3.37, 5.86, 15.63], [2.52, 4.4, 16.91], [2.52, 7.32, 16.91], [5.05, 5.86, 16.9], [4.2, 7.32, 18.18], [1.68, 5.85, 18.18], [4.21, 4.4, 18.18], [2.12, 2.18, 0.66], [3.37, 0.02, 0.67], [0.81, 0.01, 0.67], [-0.42, 2.24, 0.67], [3.38, 1.48, 2.73], [2.09, 3.66, 2.74], [-0.44, 3.67, 2.76], [0.84, 1.48, 2.74], [-0.42, 0.76, 4.83], [-1.69, 2.94, 4.88], [0.82, 2.93, 4.82], [2.12, 0.74, 4.8], [0.87, 0.02, 6.85], [-0.44, 2.21, 6.98], [2.11, 2.21, 6.84], [3.4, 0.0, 6.9], [-0.37, 3.62, 9.16], [0.94, 1.46, 8.92], [3.34, 1.48, 8.9], [2.12, 3.69, 8.9], [1.92, 2.66, 11.07], [2.46, 0.27, 11.06], [-0.11, 1.21, 11.07], [-0.41, 6.57, 0.67], [0.83, 4.4, 0.67], [-1.72, 4.39, 0.67], [-2.95, 6.62, 0.66], [0.83, 5.85, 2.74], [-0.43, 8.05, 2.74], [-2.96, 8.06, 2.74], [-1.69, 5.86, 2.74], [-2.94, 5.12, 4.82], [-4.22, 7.32, 4.78], [-1.7, 7.34, 4.8], [-0.44, 5.13, 4.83], [-1.68, 4.39, 6.98], [-2.96, 6.59, 6.84], [-0.44, 6.62, 6.85], [0.81, 4.38, 6.9], [-2.94, 8.02, 8.9], [-1.72, 5.95, 8.92], [0.74, 5.87, 8.91], [-0.36, 8.13, 8.91], [-1.46, 7.86, 11.05], [-0.99, 5.17, 11.07], [-3.26, 6.2, 11.07], [4.65, 6.57, 0.67], [5.89, 4.4, 0.67], [3.33, 4.39, 0.66], [2.11, 6.62, 0.67], [5.9, 5.86, 2.76], [4.63, 8.04, 2.76], [2.1, 8.05, 2.74], [3.36, 5.86, 2.74], [2.08, 5.12, 4.8], [0.84, 7.32, 4.78], [3.37, 7.31, 4.83], [4.63, 5.14, 4.82], [3.36, 4.39, 6.84], [2.08, 6.56, 6.85], [4.63, 6.6, 6.98], [5.9, 4.43, 6.9], [2.14, 7.96, 8.91], [3.3, 5.78, 8.92], [5.82, 5.84, 9.15], [4.65, 8.12, 9.16], [3.6, 6.81, 11.07], [3.85, 4.33, 11.07], [1.51, 5.05, 11.06], [0.84, 7.32, 11.06], [-1.69, 2.94, 11.15]], "top_of_the_easiest_route_A": [[-1.7, 2.94, 19.38], [0.83, 1.48, 19.42], [3.36, 0.02, 19.42], [2.54, 1.51, 20.56], [-2.52, 4.37, 20.56], [-0.04, 2.94, 20.56], [-4.22, 7.32, 19.38], [-1.7, 5.86, 19.42], [0.83, 4.4, 19.42], [0.01, 5.89, 20.56], [-5.05, 8.75, 20.56], [-2.57, 7.32, 20.56], [0.83, 7.32, 19.38], [3.36, 5.86, 19.42], [5.89, 4.4, 19.42], [5.06, 5.89, 20.56], [0.01, 8.75, 20.56], [2.49, 7.32, 20.56], [0.97, 2.94, 22.84], [2.03, 0.63, 22.84], [4.56, 0.86, 22.84], [-1.7, 2.94, 22.77], [-1.56, 7.32, 22.84], [-0.5, 5.01, 22.84], [2.03, 5.24, 22.84], [-4.22, 7.32, 22.77], [3.5, 7.32, 22.84], [4.56, 5.01, 22.84], [7.08, 5.24, 22.84], [0.83, 7.32, 22.77], [2.48, 1.51, 13.26], [-2.59, 4.36, 13.27], [-0.01, 2.93, 13.23], [-0.85, 1.47, 14.42], [1.66, 0.02, 14.42], [1.66, 2.95, 14.43], [3.34, 0.02, 15.64], [-1.7, 2.94, 15.64], [0.82, 1.48, 15.64], [-0.02, 0.02, 16.91], [-0.02, 2.94, 16.91], [2.51, 1.48, 16.91], [1.67, 2.94, 18.18], [-0.86, 1.48, 18.18], [1.68, 0.02, 18.18], [-0.05, 5.87, 13.18], [-5.06, 8.76, 13.21], [-2.56, 7.31, 13.27], [-3.4, 5.85, 14.41], [-0.87, 4.4, 14.38], [-0.87, 7.3, 14.43], [0.82, 4.4, 15.62], [-4.23, 7.32, 15.64], [-1.71, 5.85, 15.63], [-2.55, 4.39, 16.91], [-2.55, 7.31, 16.91], [-0.02, 5.85, 16.9], [-0.86, 7.32, 18.18], [-3.38, 5.85, 18.18], [-0.85, 4.4, 18.18], [5.05, 5.88, 13.28], [-0.03, 8.72, 13.28], [2.47, 7.3, 13.27], [1.65, 5.84, 14.39], [4.2, 4.4, 14.41], [4.17, 7.31, 14.43], [5.88, 4.4, 15.64], [0.82, 7.31, 15.64], [3.35, 5.85, 15.64], [2.5, 4.4, 16.91], [2.51, 7.31, 16.91], [5.04, 5.86, 16.91], [4.2, 7.32, 18.18], [1.67, 5.85, 18.18], [4.2, 4.4, 18.18], [2.17, 2.2, 0.66], [3.41, 0.03, 0.66], [0.86, 0.02, 0.66], [-0.37, 2.25, 0.66], [3.46, 1.5, 2.73], [2.18, 3.68, 2.74], [-0.34, 3.69, 2.75], [0.93, 1.5, 2.73], [-0.29, 0.78, 4.81], [-1.56, 2.96, 4.83], [0.97, 2.96, 4.83], [2.24, 0.78, 4.79], [1.03, 0.07, 6.86], [-0.24, 2.25, 6.93], [2.29, 2.24, 6.88], [3.56, 0.04, 6.85], [-0.21, 3.74, 9.1], [1.11, 1.52, 8.95], [3.65, 1.5, 8.88], [2.3, 3.71, 9.02], [2.63, 0.53, 10.97], [-0.14, 1.01, 11.0], [-1.58, 2.98, 11.12], [-0.36, 6.58, 0.66], [0.88, 4.41, 0.67], [-1.67, 4.4, 0.67], [-2.9, 6.62, 0.66], [0.93, 5.87, 2.74], [-0.34, 8.07, 2.73], [-2.87, 8.07, 2.73], [-1.6, 5.87, 2.72], [-2.81, 5.15, 4.79], [-4.08, 7.34, 4.79], [-1.56, 7.35, 4.78], [-0.29, 5.15, 4.82], [-1.5, 4.42, 6.92], [-2.76, 6.62, 6.83], [-0.25, 6.65, 6.84], [1.01, 4.42, 6.92], [-2.72, 8.04, 8.9], [-1.41, 5.93, 8.9], [1.03, 5.97, 8.87], [-0.19, 8.16, 8.93], [-1.29, 7.42, 11.03], [-2.44, 5.3, 10.98], [-3.92, 7.25, 11.05], [4.7, 6.58, 0.66], [5.94, 4.41, 0.66], [3.38, 4.4, 0.67], [2.16, 6.62, 0.66], [5.99, 5.88, 2.74], [4.72, 8.06, 2.74], [2.19, 8.07, 2.73], [3.45, 5.87, 2.73], [2.23, 5.14, 4.81], [0.97, 7.35, 4.79], [3.5, 7.34, 4.79], [4.75, 5.15, 4.81], [3.53, 4.41, 6.89], [2.28, 6.62, 6.83], [4.79, 6.62, 6.88], [6.07, 4.45, 6.86], [2.34, 8.04, 8.89], [3.55, 5.84, 8.94], [6.06, 5.92, 8.95], [4.84, 8.09, 9.0], [3.61, 7.06, 11.04], [4.86, 4.97, 10.98], [1.36, 5.04, 11.04], [1.08, 7.43, 11.04], [1.4, 2.76, 11.16]]}, "notes_on_the_results": {"doubts": ["For P in place of Cu, with one Cu vacancy, at the interface: in this narrow cell it can travel through its periodic image, by a closed row of displaced atoms or by leaving a part of itself behind, which is no lone defect's route. Such forms, and the hops whose proposed paths do so, were set aside. ", "For P as an interstitial, or on a site beside an interstitial Cu atom, at the interface: in this narrow cell its displaced atoms can form a row that closes on its own image, which is no lone defect. Such forms were set aside, with the hops whose proposed paths pass them, though one such form lies 2.48 eV lower in r²SCAN, at the relaxations' settings. "]}, "run_times": ["search for forms and paths on the learned potential PET-MAD, 39 runs (107 to 148 atoms): 2 to 2,527 s each on 8 vCPUs (AMD EPYC, Intel Xeon).", "search for forms and paths on the learned potential PET-MAD, 4 runs (146 to 148 atoms): 638 to 1,643 s each on 16 vCPUs (AMD EPYC, Intel Xeon).", "force constants on the learned potential PET-MAD, from which DFT's optimiser starts, 20 runs (146 to 148 atoms): 45 to 304 s each on 8 vCPUs (AMD EPYC, Intel Xeon).", "r²SCAN relaxations of forms, paths and saddles in the DFT code, 35 runs (146 to 148 atoms): 10 to 320 s each on one H100.", "r²SCAN single point, with a search for lower electronic states, in the DFT code, 17 runs (107 to 148 atoms): 37 to 73 s each on one H100.", "PBEsol stresses of the perfect crystal, for its lattice, in the DFT code (1 atoms): 4 s on 16 vCPUs (AMD EPYC).", "PBEsol single point, with a search for lower electronic states, in the DFT code, 12 runs (107 to 148 atoms): 22 to 39 s each on one H100.", "RPBE stresses of the perfect crystal, for its lattice, in the DFT code (1 atoms): 5 s on 16 vCPUs (AMD EPYC).", "RPBE single point, with a search for lower electronic states, in the DFT code, 12 runs (107 to 148 atoms): 24 to 41 s each on one H100.", "r²SCAN single point, with a search for lower electronic states, in the DFT code (147 atoms): 46 s on one H200.", "PBEsol single point, with a search for lower electronic states, in the DFT code (147 atoms): 26 s on one H200.", "RPBE single point, with a search for lower electronic states, in the DFT code (147 atoms): 28 s on one H200.", "r²SCAN relaxations of forms, paths and saddles in the DFT code, 8 runs (107 to 109 atoms): 103 to 1,361 s each on 8 vCPUs (AMD EPYC, AMD EPYC 9755, Intel Xeon 6975P-C)."]}